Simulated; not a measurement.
{"title": "HBr replacing OH on (*GeH)(*Si)₂Si(OH), on Si₀.₅Ge₀.₅(100), with OH on each dimer's Si and H on its Ge, on alternate sides of the row, at site 6", "sort": "exchange of an end group", "process": "chemical etching, by neutral molecules or atoms in a vacuum, with no ions, light or solvent", "equation": "(*GeH)(*Si)₂Si(OH) + HBr(g) → (*GeH)(*Si)₂SiBr + H₂O(g)", "notation": "A star marks an atom that is bound to the rest of the solid, a dot a dangling bond, and (g) one molecule or atom in the gas.", "surface": "Si₀.₅Ge₀.₅(100), with OH on each dimer's Si and H on its Ge, on alternate sides of the row.", "molecules": ["HBr, hydrogen bromide"], "series": [{"series": "A molecule breaks one of a surface atom's bonds (the proton's relay: none; the surface: Si₀.₅Ge₀.₅(100), with OH on each dimer's Si and H on its Ge, on alternate sides of the row; the site: 6; the bond: to OH; the atom's end groups: (OH); the atom's bonds to the solid: 3)", "what_changes": "the etchant", "here": "HBr"}, {"series": "A molecule breaks one of a surface atom's bonds (the etchant: HBr; the proton's relay: none; the atom's end groups: (OH); the atom's bonds to the solid: 3; the kind of bond: an end group's)", "what_changes": "the surface and its site", "here": "Si₀.₅Ge₀.₅(100), with OH on each dimer's Si and H on its Ge, on alternate sides of the row; site 6; (*GeH)(*Si)₂Si(OH); bond to OH"}], "method": {"slab": "The slab was cut from the bulk crystal, with 7 atomic layers and an H-capped back. The lowest 2 layers and their H are held. The best arrangements from annealing with the learned potential PET-MAD-S were at most 0.01 eV lower in DFT. For this record DFT relaxed all but the 32 held atoms of the slab's 84 (Ge₂₈Si₂₈H₂₄O₄), in a periodic cell of 11.07 by 11.07 Å at 90° (1.22 nm²) that is 27.5 Å high. The cell's sides and the held atoms' places were set beforehand, with our DFT code, another plane-wave PAW code.", "dft": "Plane-wave PAW DFT in VASP 6.6.1, with a cutoff of 500 eV, a 2×2 mesh of k-points shifted from Γ by 0.5 and 0.5 of a step, Gaussian smearing of 0.01 eV and a dipole correction. Each gas is one molecule in a box, at the same cutoff. The PAW datasets are VASP's Br_GW, Ge_GW, H_GW, O_GW_new and Si, whose projectors are applied in real space on slabs. Structures were converged on r²SCAN+rVV10's own forces, to 0.03 eV/Å unless a doubt says otherwise, by our optimiser, in which a learned potential only chooses the next point. Each energy is then a single point from a fresh start, with its total moment held at a whole number. Where a closed shell on a slab had orbitals that polarise easily, or a narrow gap, a start with opposed moments was tried too, and a triplet if that won, if the gap was narrow or, in r²SCAN+rVV10, if one atom had filled and empty levels close together. A molecule with a small gap was tried at other total moments. Other methods began from r²SCAN+rVV10's moments, and on a slab kept an open shell's total. The lowest state is given, and that search can miss a lower one. The values in HSE06-D3(BJ), rev-vdW-DF2 and RPBE are such single points on r²SCAN+rVV10's structures, and not those methods' own minima or saddles. RPBE has no dispersion term, so can put a state that dispersion binds, as it does a large adsorbed molecule, far too high. Short launches in RPBE start each run, seed its spins, and print the charges of r²SCAN+rVV10's orbitals, which they then hold still. Their energies and forces, of which VASP can warn, aren't used. HSE06's exact exchange is on VASP's coarser grid (PRECFOCK = Fast), which by an estimate puts about 1% of such cases off by 0.02 to 0.05 eV, or over 10% of a small value.", "search": "Paths were searched with the potential PET-MAD (PET-MAD-S 1.6, learned from r²SCAN without spin), with D3(BJ) added. From 1 choice of reacting atoms it relaxed 179 poses with the bonds half made, tried to climb from 26 of them to saddles, and drove the bonds from 16 other starts, and found 20 paths, repeats included. 2 of the lowest paths were then tried in DFT. The record gives one that runs downhill from the gas if there is one, and otherwise the lowest, preferring those without side reactions. Each saddle has a negative curvature in DFT, and was followed down on both sides. A lower path, or another reaction altogether, may exist. Any barrier between the gas and the path's start wasn't searched for in DFT. Beside those counts, a second search from 40 new starts, with another learned potential, offered DFT one further path. The lowest product was also sought by a second search, from new starts.", "clusters": "A value “on a cluster” is the slab's in HSE06-D3(BJ), plus the named method's less HSE06-D3(BJ)'s on H11BrGeOSi3, which is cut from each structure around the reacting atoms, with H on its 8 cut bonds. A gas is its own cluster. Those runs are PySCF's, all-electron and scalar-relativistic (X2C), with density fitting and no counterpoise correction. The functionals are in x2c-TZVPPall with added diffuse functions, and the VV10 and rVV10 terms are evaluated on densities that were converged without them. CCSD(T) is on restricted Hartree–Fock orbitals in x2c-TZVPPall, with a frozen core, and without the empty natural orbitals that MP2 and HSE06 hardly fill. MP2 adds those orbitals and the step to x2c-QZVPPall with diffuse functions, without extrapolating. Whatever the cluster leaves out, such as most of a molecule's binding by dispersion, stays the hybrid's. As a test of the cut, the change from r²SCAN+rVV10 to HSE06-D3(BJ) in the barrier differs by 0.02 eV between cluster and slab, or 2% of that value. In six steps of deposition, ωB97M-V's values on a cluster lay a mean 0.07 eV (6%) from its values on the whole slab in our DFT code, mostly binding more, and 0.19 eV (25%) for one adsorption.", "zero_point_terms": "They are harmonic, from the vibrations of 9 atoms at and around the reacting bonds, with all the others held. DFT's are from central differences of 0.03 Å, which soften the turning of an X–H, so that a free H₂'s or HF's reads up to about 200i cm⁻¹. "}, "known_errors": ["Where 17 saddles from the same search were set against experiments, mostly for small molecules on silicon and metals, r²SCAN+rVV10's energy from the gas was off by 0.38 eV on average (70% of their mean size), and too low in 16. Against seven measured activation energies of eliminations from silanes, halodisilanes and germanes in the gas, r²SCAN+rVV10 with zero-point terms was off by 0.18 eV on average (8%), and missed our mark on the changes between like reactions (0.28 eV off, or about 100% of their mean size). On those molecules ωB97M-V (7%) and CCSD(T) (5%) met our marks. The highest step of one atom's removal didn't predict the measured activation energies of eight whole etches of Si and SiO₂, and missed our mark. Three of those, all by halogens or their atoms, had a stage for which no path to a stable product was found, and the other five were off by 0.8 eV on average (about 80%). These checks, and any counts of repeated searches, are from calculations in our DFT code, another code. The quickest 26 of 28 steps that were searched afresh in both codes had the same sort of outcome, though in one a search found only a part of the path. Their r²SCAN+rVV10 barriers and other energies differed by a mean 0.018 eV (under 2%), and by at most 0.05 eV but for two reaction energies (0.13 and 0.28 eV), whose searches probably found different products. The other 2 weren't compared.", "In a random 44 steps with a whole barrier, a harder search from another seed moved that by a mean 0.04 eV (3%), and lowered no highest saddle by over 0.05 eV, but in two it found only a barrier 0.3 or 0.5 eV (5 or 48%) higher. Of eight with a partial or stray path, it lowered one by 1.05 eV (75% of those barriers' mean). Of 11 with no barrier, it gave a saddle in one. ", "Energies are electronic ones, extrapolated to no smearing, with no zero-point, thermal or entropy terms and no spin–orbit coupling. They hold for this slab and coverage, and the slab's size wasn't varied for this case."], "doubts": ["The alloy is one random arrangement, with each layer half Ge and every dimer Si–Ge, whereas Ge gathers at a real face."], "reacting_bonds": {"mechanism_searched": "The reacting Si atom gains Br, and the O atom from which it parts gains H.", "site_and_mechanism": "directly", "bonds_to_form": ["Si55–Br85", "O82–H86"], "bonds_to_break": ["Br85–H86", "Si55–O82"]}, "outcome": "One saddle was found on the path.", "values": [{"quantity": "barrier", "definition": "The energy of the saddle less that of the path's start.", "eV": {"r²SCAN+rVV10": 0.65, "CCSD(T) on a cluster": 0.75, "HSE06-D3(BJ)": 0.62, "rev-vdW-DF2": 0.55, "RPBE": 0.75, "ωB97M-V on a cluster": 0.64}, "agreement": "The slab's 3 methods with dispersion span 0.10 eV, or 15% of r²SCAN+rVV10's value.", "zero_point_term_to_add_eV": {"r²SCAN+rVV10": 0.09}}, {"quantity": "saddle's energy from the gas", "definition": "The energy of the saddle less that of the reactants apart. It's negative where the saddle lies below the gas's level.", "eV": {"r²SCAN+rVV10": 0.19, "CCSD(T) on a cluster": 0.36, "HSE06-D3(BJ)": 0.14, "rev-vdW-DF2": 0.1, "RPBE": 0.67, "ωB97M-V on a cluster": 0.24}, "agreement": "The slab's 3 methods with dispersion agree on the sign, and span 0.09 eV, or 47% of r²SCAN+rVV10's value. RPBE, without dispersion, has the same sign as r²SCAN+rVV10.", "zero_point_term_to_add_eV": {"r²SCAN+rVV10": 0.14}}, {"quantity": "reverse barrier", "definition": "The energy of the saddle less that of the path's end.", "eV": {"r²SCAN+rVV10": 0.9, "CCSD(T) on a cluster": 1.06, "HSE06-D3(BJ)": 0.95, "rev-vdW-DF2": 0.82, "RPBE": 0.83, "ωB97M-V on a cluster": 0.97}, "agreement": "The slab's 3 methods with dispersion span 0.13 eV, or 14% of r²SCAN+rVV10's value.", "zero_point_term_to_add_eV": {"r²SCAN+rVV10": 0.0}}, {"quantity": "adsorption energy", "definition": "The energy of the path's start less that of the reactants apart. It's negative where the gas binds, before it reacts. Only places near the reacting sites were searched.", "eV": {"r²SCAN+rVV10": -0.46, "CCSD(T) on a cluster": -0.39, "HSE06-D3(BJ)": -0.48, "rev-vdW-DF2": -0.45, "RPBE": -0.09, "ωB97M-V on a cluster": -0.4}, "agreement": "The slab's 3 methods with dispersion agree on the sign, and span 0.03 eV, or 7% of r²SCAN+rVV10's value. RPBE, without dispersion, has the same sign as r²SCAN+rVV10.", "zero_point_term_to_add_eV": {"r²SCAN+rVV10": 0.05}}, {"quantity": "reaction energy", "definition": "The energy of the products apart less that of the reactants apart. It's negative where the step releases energy. The surface after was relaxed from this path's end, and may not be in its lowest form.", "eV": {"r²SCAN+rVV10": -0.31, "CCSD(T) on a cluster": -0.36, "HSE06-D3(BJ)": -0.46, "rev-vdW-DF2": -0.35, "RPBE": -0.28, "ωB97M-V on a cluster": -0.36}, "agreement": "The slab's 3 methods with dispersion agree on the sign, and span 0.15 eV, or 48% of r²SCAN+rVV10's value. RPBE, without dispersion, has the same sign as r²SCAN+rVV10.", "zero_point_term_to_add_eV": {"r²SCAN+rVV10": 0.07}}, {"quantity": "reaction energy before anything leaves", "definition": "The energy of the path's end less that of the reactants apart.", "eV": {"r²SCAN+rVV10": -0.71, "CCSD(T) on a cluster": -0.7, "HSE06-D3(BJ)": -0.82, "rev-vdW-DF2": -0.72, "RPBE": -0.16, "ωB97M-V on a cluster": -0.73}, "agreement": "The slab's 3 methods with dispersion agree on the sign, and span 0.11 eV, or 15% of r²SCAN+rVV10's value. RPBE, without dispersion, has the same sign as r²SCAN+rVV10.", "zero_point_term_to_add_eV": {"r²SCAN+rVV10": 0.15}}, {"quantity": "desorption energy of what leaves", "definition": "The energy of the products apart less that of the path's end. It includes the surface's relaxation afterwards, and no barrier to it was searched for.", "eV": {"r²SCAN+rVV10": 0.41, "CCSD(T) on a cluster": 0.34, "HSE06-D3(BJ)": 0.35, "rev-vdW-DF2": 0.37, "RPBE": -0.12, "ωB97M-V on a cluster": 0.36}, "agreement": "The slab's 3 methods with dispersion agree on the sign, and span 0.06 eV, or 15% of r²SCAN+rVV10's value. RPBE, without dispersion, has the opposite sign to r²SCAN+rVV10.", "zero_point_term_to_add_eV": {"r²SCAN+rVV10": -0.08}}], "rate_constants": {"about": "log₁₀ of rates in s⁻¹ over one saddle at one site, by harmonic transition-state theory. Each takes its method's energies, and r²SCAN+rVV10's quantum vibrations of the atoms that the zero-point terms cover, with those under 50 cm⁻¹ raised to that. The spread is that of the methods with dispersion. It isn't the whole error, since tunnelling, other paths, anharmonic motion and the other atoms' entropy are left out. None is given where a barrier is too low for the theory, or from a molecule that the method binds by under 3kT. They haven't been checked against measurements, and aren't rates of growth or etching.", "tables": [{"of": "From the gas over the saddle. It's for a free site and an ideal gas at 1 Torr, and holds while adsorbed molecules mostly desorb again. None is given where they would mostly fill the site.", "rates": [{"celsius": 25, "log10_per_second": {"r²SCAN+rVV10": -3.2, "CCSD(T) on a cluster": -6.1, "HSE06-D3(BJ)": -2.4, "rev-vdW-DF2": -1.7, "RPBE": -11.3, "ωB97M-V on a cluster": -4.1}, "spread_in_decades": 4.4}, {"celsius": 250, "log10_per_second": {"r²SCAN+rVV10": -0.8, "CCSD(T) on a cluster": -2.5, "HSE06-D3(BJ)": -0.4, "rev-vdW-DF2": 0.0, "RPBE": -5.4, "ωB97M-V on a cluster": -1.3}, "spread_in_decades": 2.5}, {"celsius": 600, "log10_per_second": {"r²SCAN+rVV10": 0.5, "CCSD(T) on a cluster": -0.5, "HSE06-D3(BJ)": 0.8, "rev-vdW-DF2": 1.0, "RPBE": -2.3, "ωB97M-V on a cluster": 0.2}, "spread_in_decades": 1.5}]}, {"of": "From the path's start over the saddle. The molecule can desorb instead, so this doesn't rank gases by how readily they react.", "rates": [{"celsius": 25, "log10_per_second": {"r²SCAN+rVV10": -0.1, "CCSD(T) on a cluster": -1.8, "HSE06-D3(BJ)": 0.4, "rev-vdW-DF2": 1.5, "RPBE": null, "ωB97M-V on a cluster": 0.0}, "spread_in_decades": 3.3}, {"celsius": 250, "log10_per_second": {"r²SCAN+rVV10": 5.3, "CCSD(T) on a cluster": 4.4, "HSE06-D3(BJ)": 5.6, "rev-vdW-DF2": 6.3, "RPBE": null, "ωB97M-V on a cluster": 5.4}, "spread_in_decades": 1.9}, {"celsius": 600, "log10_per_second": {"r²SCAN+rVV10": 8.2, "CCSD(T) on a cluster": 7.6, "HSE06-D3(BJ)": 8.4, "rev-vdW-DF2": 8.8, "RPBE": null, "ωB97M-V on a cluster": 8.3}, "spread_in_decades": 1.2}]}, {"of": "Backwards from the path's end over the saddle. The molecule can desorb instead, so this doesn't rank gases by how readily they react.", "rates": [{"celsius": 25, "log10_per_second": {"r²SCAN+rVV10": -2.9, "CCSD(T) on a cluster": -5.6, "HSE06-D3(BJ)": -3.8, "rev-vdW-DF2": -1.5, "RPBE": null, "ωB97M-V on a cluster": -4.0}, "spread_in_decades": 4.1}, {"celsius": 250, "log10_per_second": {"r²SCAN+rVV10": 3.6, "CCSD(T) on a cluster": 2.0, "HSE06-D3(BJ)": 3.1, "rev-vdW-DF2": 4.4, "RPBE": null, "ωB97M-V on a cluster": 3.0}, "spread_in_decades": 2.4}, {"celsius": 600, "log10_per_second": {"r²SCAN+rVV10": 7.0, "CCSD(T) on a cluster": 6.1, "HSE06-D3(BJ)": 6.7, "rev-vdW-DF2": 7.5, "RPBE": null, "ωB97M-V on a cluster": 6.7}, "spread_in_decades": 1.4}]}]}, "notes": ["A separate search over sites and conformers found no product of this equation alone that lies more than 0.05 eV below this path's."], "states": {"about": "All of these are r²SCAN+rVV10's, unless a key names another method. An atom's number is its place in the cell, and a bonded neighbour is any atom within about 1.3 times the sum of the covalent radii, which at a saddle can be a mere contact. Energies count from the surface before the step, with any arriving gas far away. An imaginary wavenumber is from DFT's curvature along a direction that the optimiser's model gave, so its size is roughly a lower limit. Stiff vibrations are the harmonic ones above 1300 cm⁻¹, of the atoms around the reacting bonds alone. A slab's gap and edges are those of the whole thin slab at its k-points, surface states and underside included, so they aren't the material's own. Those points omit Γ, so they can overstate even the slab's gap, and serve only to compare states. Where a molecule has no bound empty level, its LUMO is a state of its box. The dipole is the whole cell's, and is positive where its positive end is on top. Bader's charges are left out where their basins were doubtful, and on a slab with covalent bonds between like atoms, where their signs can mislead. Hirshfeld's are on another scale, and are usually several times smaller. ", "in_order": [{"state": "the surface before the step", "is": "a minimum", "lengths_Å": {"Si55–O82": 1.66}, "stiff_vibrations_per_cm": [2068, 3799], "bonded_neighbours_Å": {"Si55": "O82 1.66, Si47 2.35, Si48 2.36, Ge54 2.47", "O82": "H83 0.96, Si55 1.66"}, "hirshfeld_charges_e": {"Si55": 0.17, "O82": -0.3}, "gap_eV": {"r²SCAN+rVV10": 1.49, "HSE06-D3(BJ)": 1.89}, "band_edges_from_the_vacuum_eV": {"r²SCAN+rVV10": {"highest_filled": -4.73, "lowest_empty": -3.24}, "HSE06-D3(BJ)": {"highest_filled": -4.99, "lowest_empty": -3.1}}, "dipole_e_Å": 0.22}, {"state": "the arriving gas", "is": "a molecule of HBr", "lengths_Å": {"Br85–H86": 1.42}, "stiff_vibrations_per_cm": [2650], "bonded_neighbours_Å": {"Br85": "H86 1.42", "H86": "Br85 1.42"}, "hirshfeld_charges_e": {"Br85": -0.09, "H86": 0.09}, "homo_lumo_gap_eV": {"r²SCAN+rVV10": 6.77, "HSE06-D3(BJ)": 7.31}}, {"state": "the path's start", "is": "a minimum", "energy_eV": -0.46, "lengths_Å": {"Si55–Br85": 4.11, "O82–H86": 1.65, "Br85–H86": 1.48, "Si55–O82": 1.7}, "stiff_vibrations_per_cm": [1933, 2096, 3759], "bonded_neighbours_Å": {"Si55": "O82 1.70, Si47 2.35, Si48 2.36, Ge54 2.46", "O82": "H83 0.97, Si55 1.70", "Br85": "H86 1.48", "H86": "Br85 1.48"}, "hirshfeld_charges_e": {"Si55": 0.16, "O82": -0.24, "Br85": -0.1, "H86": 0.06}, "gap_eV": {"r²SCAN+rVV10": 1.48, "HSE06-D3(BJ)": 1.88}, "dipole_e_Å": 0.0}, {"state": "the saddle", "is": "a saddle", "energy_eV": 0.19, "lengths_Å": {"Si55–Br85": 2.63, "O82–H86": 0.99, "Br85–H86": 2.24, "Si55–O82": 2.02}, "angles_deg": {"H86–Br85–Si55": 60, "O82–Si55–Br85": 75, "Br85–H86–O82": 120, "Si55–O82–H86": 105}, "stiff_vibrations_per_cm": [1534, 2110, 3372, 3663], "bonded_neighbours_Å": {"Si55": "O82 2.02, Si47 2.35, Si48 2.42, Ge54 2.50, Br85 2.63", "O82": "H83 0.97, H86 0.99, Si55 2.02", "Br85": "Si55 2.63", "H86": "O82 0.99"}, "hirshfeld_charges_e": {"Si55": 0.14, "O82": -0.15, "Br85": -0.21, "H86": 0.14}, "gap_eV": {"r²SCAN+rVV10": 1.44, "HSE06-D3(BJ)": 1.85}, "dipole_e_Å": 0.1}, {"state": "the path's end", "is": "a minimum", "energy_eV": -0.71, "lengths_Å": {"Si55–Br85": 2.29, "O82–H86": 0.97, "Br85–H86": 2.44, "Si55–O82": 3.69}, "stiff_vibrations_per_cm": [1600, 2079, 3619, 3734], "bonded_neighbours_Å": {"Si55": "Br85 2.29, Si47 2.35, Si48 2.36, Ge54 2.45", "O82": "H86 0.97, H83 0.97", "Br85": "Si55 2.29", "H86": "O82 0.97"}, "hirshfeld_charges_e": {"Si55": 0.08, "O82": -0.28, "Br85": -0.08, "H86": 0.1}, "gap_eV": {"r²SCAN+rVV10": 1.49, "HSE06-D3(BJ)": 1.89}, "dipole_e_Å": 0.21}, {"state": "the surface after the step", "is": "a minimum", "lengths_Å": {"Si55–Br85": 2.26}, "stiff_vibrations_per_cm": [2084], "bonded_neighbours_Å": {"Si55": "Br85 2.26, Si47 2.35, Si48 2.36, Ge54 2.46", "Br85": "Si55 2.26"}, "hirshfeld_charges_e": {"Si55": 0.08, "Br85": -0.1}, "gap_eV": {"r²SCAN+rVV10": 1.51, "HSE06-D3(BJ)": 1.91}, "band_edges_from_the_vacuum_eV": {"r²SCAN+rVV10": {"highest_filled": -4.93, "lowest_empty": -3.42}, "HSE06-D3(BJ)": {"highest_filled": -5.21, "lowest_empty": -3.3}}, "dipole_e_Å": 0.08}, {"state": "the leaving gas", "is": "a molecule of H₂O", "lengths_Å": {"O82–H86": 0.96}, "stiff_vibrations_per_cm": [1628, 3779, 3882], "bonded_neighbours_Å": {"O82": "H86 0.96, H83 0.96", "H86": "O82 0.96"}, "hirshfeld_charges_e": {"O82": -0.31, "H86": 0.15}, "homo_lumo_gap_eV": {"r²SCAN+rVV10": 7.2, "HSE06-D3(BJ)": 7.96}}]}, "structures": {"about": "Positions in Å of the reacting groups and the atoms that hold them, with the vacuum along +z. The minima and saddles are r²SCAN+rVV10's. The slab is periodic in its plane, so two bonded atoms may be printed a cell apart.", "the path's start": "Si47 -1.31 9.61 13.93; Si48 1.46 12.36 13.82; Ge54 2.29 8.86 15.13; Si55 0.52 10.58 15.05; O82 0.08 11.00 16.63; H83 0.60 11.71 17.03; Br85 -0.07 8.55 18.57; H86 -0.02 9.72 17.66", "the saddle": "Si47 -1.33 9.61 13.94; Si48 1.44 12.30 13.82; Ge54 2.32 8.89 15.14; Si55 0.46 10.55 15.16; O82 -0.38 12.04 16.24; H83 0.14 12.85 16.29; Br85 -0.08 9.49 17.50; H86 -0.51 11.66 17.14", "the path's end": "Si47 -1.31 9.61 13.89; Si48 1.46 12.38 13.89; Ge54 2.30 8.84 15.11; Si55 0.52 10.54 15.04; O82 0.17 14.02 16.18; H83 0.09 14.85 16.69; Br85 -0.06 10.89 17.22; H86 0.04 13.30 16.81"}, "run_times": ["search for the step's paths with the learned potential PET-MAD and D3(BJ) (86 atoms): 1,669 s on 16 vCPUs (AMD EPYC).", "starts for a second search with the learned potential PET-MAD and D3(BJ) (86 atoms): 379 s on 8 vCPUs (AMD EPYC).", "searches for saddles and their ends with a learned potential, and not DFT (86 atoms): 78 s on one shared H100.", "single points on a second search's paths with the learned potential PET-MAD and D3(BJ) (86 atoms): 35 s on 4 vCPUs (Intel Xeon).", "search for the lowest product with the learned potential PET-MAD and D3(BJ) (86 atoms): 146 s on 16 vCPUs (AMD EPYC).", "first guesses at the step's saddles with the learned potential PET-MAD and D3(BJ) (86 atoms): 374 s on 16 vCPUs (AMD EPYC).", "relaxations with a learned potential, and not DFT (83 atoms): 9 s on one shared H100.", "checks of the proposed structures with the learned potential PET-MAD and D3(BJ) (86 atoms): 19 s on 8 vCPUs (AMD EPYC).", "single points of a molecule or a capped cluster in HSE06-D3(BJ), ωB97M-V, r²SCAN+rVV10, in a triple-zeta basis, in PySCF, 7 runs (2 to 17 atoms): 10 to 131 s each on 8 vCPUs (AMD EPYC, Intel Xeon).", "CCSD(T) of a molecule or a capped cluster in a triple-zeta basis, with MP2 in a quadruple-zeta one, in PySCF, 3 runs (2 to 15 atoms): 5 to 176 s each on 8 vCPUs (AMD EPYC, Intel Xeon).", "CCSD(T) of a molecule or a capped cluster in a triple-zeta basis, with MP2 in a quadruple-zeta one, in PySCF, 4 runs (14 to 17 atoms): 160 to 458 s each on 16 vCPUs (AMD EPYC, Intel Xeon)."]}